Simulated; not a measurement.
{"formula": "La2Pd12As7", "space_group": "P-3", "property": "relaxed structure and formation energy", "method": {"name": "r²SCAN", "program": "dft", "known_error": "On compounds other than oxides and halides in our tests, it missed measured formation enthalpies by 0.06 eV per atom and volumes by 1.6% on average. Its competing phases and elements may have used any of our builds. Put on one zero, their energies agreed within 0.13 meV per atom in nine of ten, but about one magnetic run in fifty ended in another state."}, "notes": ["A learned potential took the relaxation's first steps, and DFT finished it. No distortion of lower symmetry was looked for, except any that an order of spins or orbitals brings, so the crystal may be unstable against one.", "The hull is built from a list of measured and predicted phases of these elements, in the same method. Most of those were relaxed by a learned potential and then loosely by DFT, which in a few left the potential's cell as it was.", "In our tests the cohesive energies of 22 transition metals missed by 0.4 eV per atom on average, and a compound carries its elements' errors in proportion.", "The states at the Fermi level are averaged over about 0.1 eV.", "A label such as Pd1 counts that element's sites, in the structure's order.", "The formation energy is relative to double hcp La, fcc Pd (ferromagnetic in r²SCAN, unlike the real metal; the moments lower that metal by about 10 meV per Pd atom) and black As (not its usual form).", "Our list of phases has no other structure of this formula, so none was compared."], "structure": {"cell": {"a": 10.025, "c": 4.197}, "sites": [["La", "2d", "1/3", "2/3", 0.2536], ["Pd", "6g", 0.0572, 0.435, 0.7514], ["Pd", "6g", 0.1113, 0.2502, 0.278], ["As", "1a", 0, 0, 0], ["As", "6g", 0.1121, 0.7054, 0.7561]], "relaxed_in": "r²SCAN", "before_relaxation": {"source": "a calculated one from the Alexandria database", "space_group": "P-3", "cell": {"a": 10.106, "c": 4.21}, "sites": [["La", "2d", "1/3", "2/3", 0.2532], ["Pd", "6g", 0.0573, 0.4358, 0.7536], ["Pd", "6g", 0.1121, 0.2521, 0.2752], ["As", "1a", 0, 0, 0], ["As", "6g", 0.1134, 0.7064, 0.7556]]}}, "values": {"formation_energy_eV_per_atom": -0.692, "energy_above_hull_meV_per_atom": 0, "cohesive_energy_eV_per_atom": 4.37, "band_gap_eV": 0.0, "states_at_fermi_level_per_eV_per_atom": 0.45, "unenhanced_sommerfeld_coefficient_mJ_per_K2_per_mol_of_atoms": 1.05, "density_g_per_cm3": 9.45, "volume_Å3_per_atom": 17.39, "magnetic_order": "none", "dimensions_of_bonding": 3, "is_polar": false, "nearest_neighbours_Å": {"Pd–As": 2.47, "La–As": 3.21}, "neighbours": {"La": "6 As (3 at 3.21 and 3 at 3.22 Å) and 12 Pd at 3.32 to 3.62 Å [LaAs₆ trigonal prism; 3 more As at 4.15 Å]", "Pd1": "4 As at 2.48 to 2.65 Å, 5 Pd at 2.83 to 3.10 Å and 3 La (1 at 3.32, 1 at 3.33 and 1 at 3.52 Å) [PdAs₄ tetrahedron, angles 106 to 115°]", "Pd2": "4 As at 2.47 to 2.78 Å, 7 Pd at 2.83 to 3.19 Å and 1 La at 3.62 Å", "As1": "6 Pd at 2.47 Å [AsPd₆ octahedron, angles 80 to 100°]", "As2": "7 Pd at 2.48 to 2.78 Å and 2 La at 3.21 and 3.22 Å"}, "lowest_mixture_of_other_formulas": [{"formula": "LaPd3As2", "space_group": "C2/m", "share_of_atoms": 0.571, "formation_energy_eV_per_atom": -0.926, "structure_is_by_analogy": true}, {"formula": "Pd7As3", "space_group": "R-3", "share_of_atoms": 0.39, "formation_energy_eV_per_atom": -0.376, "structure_is_by_analogy": true}, {"formula": "PdAs2", "space_group": "Pa-3", "share_of_atoms": 0.039, "formation_energy_eV_per_atom": -0.345, "structure_is_from": "the Materials Project"}], "energy_above_that_mixture_meV_per_atom": -3}, "notes_on_the_results": {"notes": ["Through its 6 As, La shares faces with 2 La, edges with 12 Pd, and corners with 18 Pd. Through its 4 As, Pd1 shares edges with 3 La and 5 Pd, and corners with 2 La and 14 Pd (Pd–As–Pd 106 to 144°). Through its 4 As, Pd2 shares edges with 1 La and 5 Pd, and corners with 4 La and 13 Pd (Pd–As–Pd 68 to 180°).", "The relaxed crystal is itself among the listed phases, one from Alexandria.", "No lower state came from starting with parallel spins."]}, "run_times": {"relaxation_and_ground_state": ["The learned potential PET-MAD, first guess at the structure, which DFT may not use (21 atoms): 17 s on 4 vCPUs (AMD EPYC).", "r²SCAN single point, 2 runs (21 atoms): 41 s (84 k-points, light settings) and 62 s (36 k-points, spin-polarised) on 4 vCPUs (Intel Xeon).", "r²SCAN single point, 3 runs (21 atoms): from 15 s (84 k-points, spin-polarised, light settings) to 31 s (300 k-points) on 16 vCPUs (Intel Xeon), summing to 64 s.", "r²SCAN relaxation (21 atoms, 144 k-points, 6 steps): 43 s on 16 vCPUs (Intel Xeon).", "r²SCAN single point with band energies (21 atoms, 144 k-points, bands at 116 k-points): 51 s on 16 vCPUs (Intel Xeon).", "Together these used 50 vCPU-minutes."]}}